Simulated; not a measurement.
{"capacitor": "A film of wurtzite Al₀.₆₇Sc₀.₃₃N (0001), 8 cation planes thick, at the polar bulk's lattice, between Zr(0001) electrodes", "model": "It's a periodic stack at 0 K, which starts as one domain with abrupt, coherent interfaces, though the search may move their outermost anions. One slab of the electrode joins the film's top to the next image's bottom, which shorts the capacitor. The cell's area is 27.6 Å², each plane has 3 of the film's cations, and the electrodes are strained onto it. The alloy is one ordered arrangement, with the same composition in every layer, and its rarer cations in zigzag chains of neighbours across the film, so its gap can differ from a random alloy's. Unless a change is named, the film starts stoichiometric, in whole bilayers. Polarisation is counted from the flat, layered form's, so it points to the metal-polar face.", "method": "Plane-wave PAW DFT in VASP 6.6.1 at 520 eV, with 6 irreducible k-points, Gaussian smearing of 0.15 eV and no spin. For each face the learned potential PET-MAD proposed structures, from a basin-hopping search of the registry and the outermost atoms' places, at one orientation of the electrode. Where it found several low ones, they were ranked by three DFT steps each, in a film of 6 cation planes whose middle was held as in the bulk. The whole stack's atoms and its third cell vector were then relaxed in r²SCAN+rVV10, with PET-MAD proposing the steps. Every other method is a single point on that structure. A barrier is the distance from the Fermi level to the film's band edge, extrapolated to its outermost cations along the straight line of the electrostatic potential at its middle's atoms, whose slope is the field. In a polar (001) fluorite that line is fitted with a tail from each face, which falls to 31% a plane, so its field is the one that the middle would have without the faces' distortions. r²SCAN+rVV10's edges are those of a crystal that repeats the film's middle, on a Γ-centred mesh and without spin–orbit coupling. Each other method's edges are those, moved by its difference from r²SCAN+rVV10 in the bulk. r²SCAN+rVV10, PBEsol, LDA and RPBE, whose gaps are too small, are each self-consistent in the whole stack, as is TASK, whose gap is wider. The values with HSE06's edges keep r²SCAN+rVV10's potential and Fermi level in the stack. The polarisation is the Berry phase of the crystal that repeats the middle, and the displacement field adds the electrons' response to the film's field, by PBEsol's optical permittivity. A layer's offset is null where it lacks a fifth or more of the bulk's anions. A contact is a pair within 1.2 times the sum of its covalent radii, and isn't a bond where anions lie between two metals.", "known_errors": "These ideal interfaces miss our marks against measured ones, which are rough, oxidised and full of defects. Our 52 barriers with HSE06's edges are a mean of 0.6 eV (28%) off, counting three that we couldn't calculate as wholly wrong, and their changes between electrodes 0.47 eV (94%), with 71% of signs right. In GaN the Fermi level always came out too near the valence band, by up to 1.2 eV. In our own tests, HSE06 in the whole stack differed from its edges alone by a mean of 0.15 eV, and by up to 0.7 (25%). An electrode twice as thick moved two stacks' barriers by up to 0.07 eV (3%), and Quantum ESPRESSO matched VASP's PBEsol barriers to a mean of 0.01 eV (under 1%). The barriers' changes on switching also miss our mark. Eight are a mean of 0.7 eV (130%) from measured ones, which is worse than guessing no change. SrRuO₃'s screening length on BaTiO₃ is 2.1 and 3.4 times two measured ones. An electrode twice as thick moved two stacks' changes by 0.05 eV (14 and 10%). Faces of nearly the same energy can have very different barriers, and the search can miss a lower one. Between HfO₂, Hf₀.₅Zr₀.₅O₂ and ZrO₂ on one electrode, beyond the usual shift between those films, 30% of the barriers differed by over 0.25 eV (14% of their mean), and the worst by 2.5 eV, which can reverse the change on switching. So such a difference may come from the face that was found, and not from the film or electrode.", "numerical_checks": "The relaxation took 6 DFT points, and left a largest force of 0.016 eV/Å. A single point with spin ended with no moment over 0.05 µB. A finer k-mesh moves PBEsol's barriers by up to 0.018 eV (0.6% of its gap), and the voltage across the film from 0.058 to 0.073 V (by 27%).", "doubts": ["Some of these results are doubtful; see the notes after them."], "the_film's_bulk": {"lattice": "stress-free", "atoms_in_its_cell": 12, "that_cell's_r²SCAN+rVV10_edges_A": [5.636, 5.657, 4.96], "angles_deg": [90.0, 90.0, 119.9], "gaps_eV": {"r²SCAN+rVV10": 3.28, "PBEsol": 2.8, "LDA": 2.75, "RPBE": 2.94, "TASK": 3.93, "HSE06": 4.2}, "the_polar_phase's_r²SCAN+rVV10_polarisation_across_the_film_uC_per_cm2": 106.3, "its_PBEsol_optical_permittivity": 5.7}, "the_electrodes": {"crystal": "hcp Zr", "face": "Zr(0001)", "r²SCAN+rVV10_bulk_a_b_c_A": [3.236, 3.236, 5.14], "principal_strains_to_fit_the_film_percent": [1.1, 0.6], "atomic_planes": 4, "atoms_in_its_first_plane": {"Zr": 3}}, "on_switching": {"about": "The downward state is the upward one inverted. Each polarity has its own lowest interfaces, so these include any change in their bonding or registry, which a real electrode may not follow. The effective screening length is ε₀ times the barrier's change over the displacement field's, and is negative where that bonding outweighs the imperfect screening.", "either_electrode": {"electron_barrier_with_the_polarisation_pointing_away_less_towards_it_eV": {"r²SCAN+rVV10": -0.03, "PBEsol": -0.06, "LDA": -0.06, "RPBE": -0.05, "TASK": -0.02, "the_methods_agree_in_sign": "too close to tell", "PBEsol_on_a_finer_k-mesh": -0.07}, "r²SCAN+rVV10_effective_screening_length_A": -0.001}}, "polarised_upwards": {"outcome": "It stays polar, with 100% of the bulk's polarisation across its middle.", "between_the_outermost_cation_planes_A": 17.36, "barriers_at_the_bottom_and_top_eV": {"HSE06's edges on r²SCAN+rVV10's line-up": {"for_electrons": [0.65, 0.68], "for_holes": [3.5, 3.47]}, "r²SCAN+rVV10": {"for_electrons": [0.31, 0.34], "for_holes": [2.92, 2.9]}, "PBEsol": {"for_electrons": [0.16, 0.22], "for_holes": [2.58, 2.53]}, "LDA": {"for_electrons": [0.14, 0.2], "for_holes": [2.56, 2.5]}, "RPBE": {"for_electrons": [0.24, 0.29], "for_holes": [2.65, 2.6]}, "TASK": {"for_electrons": [0.51, 0.52], "for_holes": [3.37, 3.36]}, "PBEsol_on_a_finer_k-mesh": {"for_electrons": [0.17, 0.24], "for_holes": [2.58, 2.51]}}, "upward_field_in_the_film_MV_per_cm": {"r²SCAN+rVV10": 0.2, "PBEsol": 0.3, "LDA": 0.3, "RPBE": 0.3, "TASK": 0.1}, "r²SCAN+rVV10_in_the_middle": {"upward_polarisation_of_its_structure_at_no_field_uC_per_cm2": 106.2, "upward_displacement_field_uC_per_cm2": 106.3, "strain_across_the_film_percent": 0.1}, "r²SCAN+rVV10_cation_planes_from_the_bottom": {"height_A": [0.0, 2.5, 4.96, 7.44, 9.92, 12.41, 14.9, 17.36], "cations'_offset_above_their_layer's_anions_A": [1.73, 0.52, 0.5, 0.5, 0.51, 0.51, 0.5, -0.91], "that_offset_in_the_bulk_A": [0.5, 0.5, 0.5, 0.5, 0.5, 0.5, 0.5, 0.5], "states_at_the_Fermi_level_per_eV_and_cation": [0.13, 0.041, 0.0087, 0.0019, 0.00092, 0.0053, 0.016, 0.074], "cations'_mean_Bader_charge_e": [1.45, 2.21, 2.23, 2.23, 2.23, 2.23, 1.97, 1.06]}, "r²SCAN+rVV10_interfaces": {"bottom": {"outermost_cations_to_the_electrode's_first_plane_A": 2.29, "that_plane's_buckling_A": 0.1, "outermost_non-metals'_heights_beyond_those_cations_A": {"N": [0.75, 0.8, 3.65]}, "contacts_from_the_film_to_the_electrode": [{"pair": "N–Zr", "per_nm2": 43.4, "shortest_and_mean_A": [2.22, 2.32]}, {"pair": "Al–Zr", "per_nm2": 21.7, "shortest_and_mean_A": [2.86, 2.92]}, {"pair": "Sc–Zr", "per_nm2": 10.9, "shortest_and_mean_A": [3.04, 3.05]}], "this_face_has_reacted": "The electrode took 1 of the film's N in each cell, against 3 of its cations in a plane.", "Bader_charge_of_the_electrode's_nearer_half_e_per_nm2": 12.93, "outermost_non-metals'_mean_Bader_charges_e": {"N": -2.13}, "search": "Of 192 structures relaxed on PET-MAD, no other was distinct and low enough to try in DFT."}, "top": {"outermost_cations_to_the_electrode's_first_plane_A": 2.38, "that_plane's_buckling_A": 0.18, "outermost_non-metals'_heights_beyond_those_cations_A": {"N": [-0.53, -0.45, 3.71]}, "contacts_from_the_film_to_the_electrode": [{"pair": "N–Zr", "per_nm2": 28.9, "shortest_and_mean_A": [2.21, 2.39]}, {"pair": "Al–Zr", "per_nm2": 21.7, "shortest_and_mean_A": [2.89, 2.95]}, {"pair": "Sc–Zr", "per_nm2": 10.9, "shortest_and_mean_A": [3.21, 3.23]}], "this_face_has_reacted": "The electrode took 1 of the film's N in each cell, against 3 of its cations in a plane.", "Bader_charge_of_the_electrode's_nearer_half_e_per_nm2": 9.95, "outermost_non-metals'_mean_Bader_charges_e": {"N": -2.15}, "search": "PET-MAD relaxed 192 structures, and DFT tried 2. In J/m² over the chosen one they had 0.00, 0.25 in r²SCAN+rVV10, roughly, and 0.00, 0.32 on PET-MAD."}}, "r²SCAN+rVV10_structure": {"formula": "N24Sc8Al16Zr12", "cell_A": [[5.636, 0.0, 0.0], [-2.818, 4.905, 0.0], [0.141, 0.022, 29.859]], "atoms_x_y_z_A": "Zr -0.04 3.34 -4.91; Zr 5.51 0.03 -4.90; Zr 2.73 1.70 -4.89; N 1.79 3.33 -3.65; Zr 3.63 3.20 -2.32; Zr 0.85 1.77 -2.32; Zr 0.87 4.88 -2.22; N 4.60 1.64 -0.80; N 1.78 3.28 -0.75; Al 2.74 1.71 -0.04; Al -0.09 3.20 -0.03; Sc 0.06 0.01 0.07; N 2.95 1.79 1.84; N 0.13 3.08 1.85; N 2.72 4.89 2.24; Sc -0.80 4.89 2.45; Al 1.90 3.19 2.51; Al -0.92 1.68 2.52; N 4.60 1.79 4.39; N 1.79 3.08 4.39; N -0.76 4.89 4.61; Sc 2.76 4.89 4.84; Al 0.03 3.20 5.02; Al 2.84 1.67 5.02; N 0.10 3.10 6.89; N 2.92 1.77 6.89; N 2.67 4.89 7.04; Sc -0.88 4.88 7.36; Al -0.94 1.65 7.48; Al 1.88 3.21 7.48; N 4.62 1.76 9.36; N 1.80 3.11 9.36; N -0.79 4.89 9.53; Sc 2.77 4.89 9.88; Al 0.02 3.21 9.95; Al 2.84 1.66 9.95; N 0.09 3.11 11.83; N 2.91 1.75 11.83; N 2.69 4.89 12.05; Sc -0.86 4.89 12.39; Al -0.95 1.67 12.42; Al 1.88 3.20 12.43; N 4.60 1.78 14.30; N 1.79 3.08 14.30; N -0.77 4.88 14.59; Sc 2.73 4.90 14.82; Al 0.03 3.18 14.92; Al 2.85 1.69 14.95; N 2.91 1.82 16.83; N 5.51 0.05 16.91; Sc -0.84 4.87 17.17; Al 1.85 3.29 17.44; Al -0.91 1.73 17.46; Zr 2.77 4.90 19.66; Zr 2.83 1.77 19.73; Zr 0.05 3.28 19.83; N 1.93 3.34 21.07; Zr 3.84 0.06 22.32; Zr 1.01 1.72 22.33; Zr -1.90 3.35 22.34"}}, "notes_on_the_results": {"doubts": ["In this stack, the bottom face reacted in the search and isn't abrupt, as the electrode took 1 of the film's N in each cell, against 3 of its cations in a plane.", "In this stack, the top face reacted in the search and isn't abrupt, as the electrode took 1 of the film's N in each cell, against 3 of its cations in a plane.", "In this stack, in PBEsol, LDA and RPBE a band edge at a face is within 0.3 eV of the Fermi level or past it, which may pin those methods there."]}, "run_times": ["r²SCAN+rVV10 relaxation of the film's bulk crystal in VASP (12 atoms): 1,844 s on 32 vCPUs (AMD EPYC).", "r²SCAN+rVV10, PBEsol, LDA, RPBE, TASK band edges of the film's bulk crystal in VASP (12 atoms): 82 s on 32 vCPUs (Intel Xeon).", "HSE06 band edges of the film's bulk crystal in VASP (12 atoms): 927 s on 32 vCPUs (AMD EPYC).", "r²SCAN+rVV10 Berry phases and PBEsol optical permittivity of the film's bulk crystal in VASP (12 atoms): 672 s on 32 vCPUs (AMD EPYC).", "r²SCAN+rVV10 relaxation of an electrode's bulk crystal in VASP (2 atoms): 716 s on 16 vCPUs (AMD EPYC).", "search for an interface's structure with the learned potential PET-MAD, 2 runs (36 atoms): 132 to 156 s each on 32 vCPUs (AMD EPYC).", "first relaxation of a capacitor with the learned potential PET-MAD, 3 runs (48 to 60 atoms): 11 to 13 s each on 8 vCPUs (AMD EPYC, Intel Xeon).", "r²SCAN+rVV10 relaxation of a capacitor in VASP, with steps from PET-MAD, 3 runs (48 to 60 atoms): 510 to 1,490 s each on 32 vCPUs (AMD EPYC, Intel Xeon).", "r²SCAN+rVV10 single point of a capacitor in VASP, with Bader charges by critic2 (60 atoms): 305 s on 32 vCPUs (AMD EPYC).", "PBEsol, LDA, RPBE single points of a capacitor in VASP (60 atoms): 370 s on 32 vCPUs (AMD EPYC).", "PBEsol single point of a capacitor in VASP (60 atoms): 191 s on 32 vCPUs (AMD EPYC).", "r²SCAN+rVV10 single point of a capacitor with spin in VASP (60 atoms): 762 s on 32 vCPUs (AMD EPYC).", "TASK single point of a capacitor in VASP (60 atoms): 410 s on 32 vCPUs (AMD EPYC).", "r²SCAN+rVV10 band edges and Berry phase of a crystal that repeats the film's middle in VASP (12 atoms): 79 s on 32 vCPUs (Intel Xeon)."]}